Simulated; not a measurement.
{"formula": "SrPd5P2", "space_group": "Immm", "property": "relaxed structure and formation energy", "method": {"name": "r²SCAN", "program": "dft", "known_error": "On compounds other than oxides and halides in our tests, it missed measured formation enthalpies by 0.06 eV per atom and volumes by 1.6% on average. Its competing phases and elements may have used one too. Put on one zero, their energies agreed within 0.13 meV per atom in nine of ten, but about one magnetic run in fifty ended in another state."}, "notes": ["A learned potential took the relaxation's first steps, and DFT finished it. No distortion of lower symmetry was looked for, except any that an order of spins or orbitals brings, so the crystal may be unstable against one.", "The hull is built from a list of measured and predicted phases of these elements, in the same method. Most of those were relaxed by a learned potential and then loosely by DFT, which in a few left the potential's cell as it was.", "In our tests the cohesive energies of 22 transition metals missed by 0.4 eV per atom on average, and a compound carries its elements' errors in proportion.", "The states at the Fermi level are averaged over about 0.1 eV.", "A label such as Pd1 counts that element's sites, in the structure's order.", "The formation energy is relative to fcc Sr (ferromagnetic in r²SCAN, unlike the real metal; the moments lower that metal by about 8 meV per Sr atom), fcc Pd (ferromagnetic in r²SCAN, unlike the real metal; the moments lower that metal by about 10 meV per Pd atom) and black P (measured enthalpies usually start from red P or else from white P, which lies higher).", "Our list of phases has no other structure of this formula, so none was compared."], "values": {"formation_energy_eV_per_atom": -0.728, "energy_above_hull_meV_per_atom": 41, "cohesive_energy_eV_per_atom": 4.36, "band_gap_eV": 0.0, "states_at_fermi_level_per_eV_per_atom": 0.66, "unenhanced_sommerfeld_coefficient_mJ_per_K2_per_mol_of_atoms": 1.55, "density_g_per_cm3": 8.29, "volume_Å3_per_atom": 17.06, "magnetic_order": "none", "dimensions_of_bonding": 3, "is_polar": false, "nearest_neighbours_Å": {"Pd–P": 2.3, "Sr–P": 3.21}, "neighbours": {"Sr": "4 P at 3.21 Å [SrP₄ square, angles 80 to 100°]", "Pd1": "2 P at 2.30 Å (180° apart) and 8 Pd at 2.90 Å", "Pd2": "3 P (1 at 2.32 and 2 at 2.59 Å) and 6 Pd at 2.72 to 3.03 Å", "P": "7 Pd (1 at 2.30, 2 at 2.32 and 4 at 2.59 Å) and 2 Sr at 3.21 Å"}, "shortest_distances_of_other_pairs_Å": {"Sr–Pd": 3.31}, "lowest_mixture_of_other_formulas": [{"formula": "SrPd6P2", "space_group": "Pa-3", "share_of_atoms": 0.562, "formation_energy_eV_per_atom": -0.739, "structure_is_by_analogy": true}, {"formula": "SrPd4P2", "space_group": "Pnma", "share_of_atoms": 0.438, "formation_energy_eV_per_atom": -0.808, "structure_is_by_analogy": true}], "energy_above_that_mixture_meV_per_atom": 41}, "structure": {"cell": {"a": 4.119, "b": 6.944, "c": 9.544}, "sites": [["Sr", "2a", 0, 0, 0], ["Pd", "2d", 0.5, 0, 0.5], ["Pd", "8l", 0, 0.196, 0.3414], ["P", "4j", 0.5, 0, 0.2585]], "relaxed_in": "r²SCAN", "before_relaxation": {"source": "a calculated one from the Open Quantum Materials Database", "space_group": "Immm", "cell": {"a": 4.133, "b": 7.01, "c": 9.629}, "sites": [["Sr", "2a", 0, 0, 0], ["Pd", "2d", 0.5, 0, 0.5], ["Pd", "8l", 0, 0.1964, 0.3421], ["P", "4j", 0.5, 0, 0.2583]]}}, "notes_on_the_results": {"notes": ["Through its 4 P, Sr shares edges with 2 Sr and 4 Pd, and corners with 20 Pd. Through its 2 P, Pd1 shares corners with 4 Sr and 12 Pd (Pd–P–Pd 72 to 114°). Through its 3 P, Pd2 shares edges with 1 Sr and 3 Pd, and corners with 4 Sr and 12 Pd (Pd–P–Pd 72 to 144°).", "The relaxed crystal is itself among the listed phases, one from OQMD.", "No lower state came from starting with parallel or opposed spins."]}, "run_times": {"relaxation_and_ground_state": ["The learned potential PET-MAD, first guess at the structure, which DFT may not use (8 atoms): 13 s on 4 vCPUs (Intel Xeon).", "r²SCAN single point, 9 runs (8 atoms): from 13 s (72 k-points, spin-polarised) to 30 s (720 k-points) on 4 vCPUs (AMD EPYC), summing to 3.0 min.", "r²SCAN single point, 2 runs (spin-polarised, light settings): 9 s (8 atoms, 288 k-points) and 12 s (16 atoms, 144 k-points) on 16 vCPUs (AMD EPYC).", "r²SCAN relaxation (8 atoms, 288 k-points, 6 steps): 10 s on 16 vCPUs (AMD EPYC).", "r²SCAN single point with band energies (8 atoms, 320 k-points, bands at 244 k-points): 12 s on 16 vCPUs (AMD EPYC).", "Together these used 24 vCPU-minutes."]}}